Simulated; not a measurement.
{"formula": "WSe2", "space_group": "P6_3/mmc", "property": "point defect", "of": {"defect": "P on Se's site"}, "method": {"name": "HSE06 supercell at one k-point, with the atoms relaxed from where r²SCAN+rVV10 left them after a search in PBEsol, and corrected for its size, with r²SCAN+rVV10's changes of energy in a larger supercell of 114 atoms", "program": "VASP 6.6.1, with our DFT code for the band gap and the permittivities, and pydefect 0.10.1 for the correction", "known_error": "Only two deep acceptors' levels were checked, which were 0.06 and 0.13 eV deeper than measured; those tests had no larger supercell and no relaxation in the hybrid. This method failed a later check on impurities of many sorts, though it would have passed without the cases in Ge. It missed 11 of 52 measured levels, and we allowed at most a fifth. With each missed one put at a band edge, it was off by 17% of the gap on average, and a guess of mid-gap by 24%. That leaves out 54 more, which it hadn't settled or hadn't been run for. Of the 33 in hosts other than Ge it missed 2, and was off by 9%, against that guess's 24%."}, "notes": ["Charges from +1 to −1 were calculated, in a supercell of 54 atoms whose images lie 9.9 Å apart. There, at one mean-value k-point, away from Γ, VASP relaxed nine defect structures with PBEsol, and then, with r²SCAN+rVV10, the best at each charge that the defect held. A relaxation stops, often at its first step in the second functional, once it is predicted to gain under 4 meV more in the first or 8 meV in the second, and that gain is counted. One that runs out of steps may have up to 50 meV left. The size correction (after Kumagai and Oba) uses a static permittivity of 6.4 to 14.6 by axis.", "Only the nearest neighbours are listed, so longer bonds may be left out.", "The remaining notes are on the crystal's structure and ground state.", "The gap in r²SCAN+rVV10 is typically 20 to 30% too narrow, by our tests."], "caution": "Some of these results are doubtful; see the notes after them.", "structure": {"cell": {"a": 3.3, "c": 13.149}, "sites": [["W", "2c", "1/3", "2/3", 0.25], ["Se", "4f", "1/3", "2/3", 0.6233]], "relaxed_in": "r²SCAN+rVV10", "starting_structure": "a measured one from the Crystallography Open Database"}, "values": {"host_band_gap_eV": 1.52, "stable_charges": [0, -1], "transition_levels": [{"charges": "0/-1", "above_valence_band_eV": null, "below_conduction_band_eV": null}]}, "ground_state": {"method": "r²SCAN+rVV10", "program": "our DFT code", "energy_above_hull_meV_per_atom": 0, "magnetic_order": "none"}, "notes_on_the_results": {"notes": ["VASP then relaxed the perfect cell and three of the defect's structures in HSE06, on the same lattice but without dispersion forces. The perfect cell's atoms moved by up to 0.02 Å, which gained 0.13 eV, and the defect's structures were given the same moves beforehand. The valence-band top is the perfect cell's highest level, moved by r²SCAN's step from its k-point to the true top. The gap of 1.52 eV is HSE06's by our DFT code on r²SCAN's structure, plus the 0.02 eV by which relaxing widened it at the cell's k-point. These values leave out spin–orbit coupling, which narrows the ground state's gap by 0.08 eV.", "A carrier is widely spread in the hybrid. In so small a cell its exchange with itself and the size correction then make its level too deep, so that isn't settled. In our tests such acceptors came out 0.15 to 0.35 eV deeper than measured.", "With r²SCAN+rVV10, VASP also relaxed the states that are stable or nearly so in a larger supercell, of 114 atoms whose images lie 14.4 Å apart, and corrected them likewise. That changed their energies by +0.06 eV at +1, +0.03 eV at 0 and −0.03 eV at −1. HSE06 wasn't run in that cell, and its energies at those charges are given the same changes.", "As the Fermi level rises through the gap, the defect's charge goes from 0 to −1. (0/−1) isn't settled, and came out 0.27 eV above the valence-band top and 1.25 eV below the conduction-band bottom. No positive state was found to be stable in the gap (though the crossing (+1/0) lies only 0.08 eV inside the valence band).", "Counting from the valence-band top, the study from r²SCAN+rVV10's energies, in HSE06's gap of 1.50 eV on r²SCAN's structure, has (0/−1) shallow, about 0.093 eV from the valence-band top by a hydrogen-like model.", "At a charge of −1, it has 3 W at 2.43 Å, where Se had 3 W at 2.52 Å. At a charge of 0, with one unpaired electron and 65% of the atoms' spin on six W and one P, it has 3 W at 2.40 Å, where Se had 3 W at 2.52 Å.", "The defect's own relaxation in HSE06 gained 0.00 eV at +1, 0.00 eV at 0 and 0.00 eV at −1. At a charge of 0 a carrier has a wide orbital, which in so small a cell gains up to 0.12 eV too much by exchange with itself, so it may be bound that much less.", "The following capture's numbers are only for information, and aren't settled, since its level isn't. At a charge of 0 the defect can capture an electron from the conduction-band bottom, which frees 1.25 eV. The atoms then move, by 1.8 amu^½ Å in mass-weighted distance, and give 0.04 eV to phonons, so the emission peaks at 1.21 eV. They relax too little within the cell for the phonons' energy to be told from noise, but by a classical estimate the band is 0.11 eV wide at half its height at 300 K. As it came, that energy is 41 meV, for a Huang–Rhys factor of 1.1, which is only for information. The two states' parabolas cross 8.4 eV up, which is the classical barrier to capture without light. Any error in HSE06's gap passes into these energies."]}, "run_times": {"this_property": ["Our DFT code, r²SCAN single point, 2 runs (6 atoms): 4 s (363 k-points) and 6 s (98 k-points) on 4 vCPUs.", "Our DFT code, r²SCAN single point with band energies, 3 runs (6 atoms): from 4 s (98 k-points, bands at 27 k-points) to 15 s (243 k-points, bands at 4 k-points) on 4 vCPUs, summing to 28 s.", "Our DFT code, HSE06 single point with band energies (6 atoms, 128 k-points, bands at 3 k-points): 21 s on 16 vCPUs (AMD EPYC).", "Our DFT code, r²SCAN DFPT Γ-point phonons, permittivity and Born charges with their ground state (6 atoms, 128 k-points, 128-point k-mesh for the density and further k-points of its own for the field's response): 44 s on 4 vCPUs (AMD EPYC 9R45).", "pydefect, finite-size charge corrections, 15 runs: 2 to 3 s each on 4 vCPUs (Intel Xeon), summing to 32 s.", "Its runs, timed or not, include those on the perfect crystal, and the semilocal search for the defect's structures."]}}